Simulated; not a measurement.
{"formula": "CaAlO(BO3)", "space_group": "Ccc2", "property": "point defect", "of": {"defect": "Mg on Al's site"}, "method": {"name": "HSE06 supercell at one k-point, with the atoms held where r²SCAN left them after a search in PBEsol, and corrected for its size", "program": "VASP 6.6.1, with our DFT code for the band gap and the permittivities, and pydefect 0.10.1 for the correction", "known_error": "Only two deep acceptors' levels were checked, which were 0.06 and 0.13 eV deeper than measured; it binds localised holes less deeply than our study in r²SCAN, by up to 2 eV in the widest gaps."}, "notes": ["Charges from +1 to −1 were calculated, in a supercell of 84 atoms whose images lie 10.1 Å apart. There, at one mean-value k-point, away from Γ, VASP relaxed ten defect structures with PBEsol, and then, with r²SCAN, the best at each charge that the defect held. A relaxation stops, often at its first step in the second functional, once it is predicted to gain under 4 meV more in the first or 8 meV in the second, and that gain is counted. One that runs out of steps may have up to 50 meV left. The size correction (after Kumagai and Oba) uses a static permittivity of 5.4 to 8.5 by axis.", "Only the nearest neighbours are listed, so longer bonds may be left out.", "The remaining notes are on the crystal's structure and ground state.", "The gap in r²SCAN is typically 20 to 30% too narrow, by our tests."], "caution": "Some of these results are doubtful; see the notes after them.", "structure": {"cell": {"a": 8.259, "b": 15.232, "c": 5.751}, "sites": [["Ca", "8d", 0.1426, 0.093, 0], ["Al", "8d", 0.0136, 0.294, 0.2713], ["B", "8d", 0.2368, 0.39, 0.5342], ["O", "8d", 0.0316, 0.2332, 0.018], ["O", "8d", 0.131, 0.0579, 0.5632], ["O", "8d", 0.1511, 0.3671, 0.7316], ["O", "8d", 0.1881, 0.3611, 0.3169]], "relaxed_in": "r²SCAN", "starting_structure": "a measured one from the Crystallography Open Database"}, "values": {"host_band_gap_eV": 6.59, "stable_charges": [0, -1], "further_charges_may_be_stable": true, "transition_levels": [{"charges": "0/-1", "above_valence_band_eV": 1.36, "below_conduction_band_eV": 5.23}]}, "ground_state": {"method": "r²SCAN", "program": "our DFT code", "energy_above_hull_meV_per_atom": 10, "magnetic_order": "none"}, "notes_on_the_results": {"notes": ["VASP then ran HSE06 on two of the defect's structures and on the perfect cell, with the atoms held. Those are the states that were stable in r²SCAN or might become so, and the hybrid hasn't tested any other charge. The valence-band top is the perfect cell's highest level, moved by r²SCAN's step from its k-point to the true top, and the gap of 6.6 eV is HSE06's by our DFT code.", "As the Fermi level rises through the gap, the defect's charge goes from 0 to −1. (0/−1) lies 1.36 eV above the valence-band top and 5.23 eV below the conduction-band bottom. No positive state was found to be stable in the gap (but no starting structure put a second hole into the first one's distortion).", "Counting from the valence-band top, the study from r²SCAN's energies, in the same gap, has (0/−1) at 2.38 eV. That study's energy at a charge of 0 isn't plain r²SCAN's, whose self-interaction tends to spread a carrier. The trapped hole's energy is taken from its orbital, as calculated in the same structure without that carrier.", "At a charge of −1, it has 4 O at 1.89 to 1.96 Å, where Al had 4 O at 1.73 to 1.79 Å. At a charge of 0, with one unpaired electron and 83% of the atoms' spin on one O, it has 4 O at 1.87 to 1.99 Å, where Al had 4 O at 1.73 to 1.79 Å.", "With self-interaction taken out, the study in r²SCAN traps a hole 2.38 eV from the valence-band top, at a charge of 0. Methods can differ by half an eV or more on such a carrier, even on one structure.", "HSE06 often makes so wide a gap too narrow, by a few tenths of an eV or, in the widest, by over 2 eV, so levels may lie further from one edge or both than is given, and one just inside the true gap may be missed."]}, "run_times": {"this_property": ["Our DFT code, r²SCAN single point (28 atoms, 24 k-points): 9 s on 4 vCPUs (AMD EPYC).", "Our DFT code, HSE06 single point (28 atoms, 24 k-points): 47 s on 16 vCPUs (AMD EPYC).", "Our DFT code, r²SCAN single point with band energies (28 atoms, 48 k-points, bands at 4 k-points): 24 s on 4 vCPUs (AMD EPYC).", "Our DFT code, r²SCAN DFPT Γ-point phonons, permittivity and Born charges with their ground state (28 atoms, 24 k-points, further k-points of its own for the field's response): 74 s on 16 vCPUs (AMD EPYC).", "pydefect, finite-size charge corrections, 20 runs: 2 to 4 s each on 4 vCPUs (AMD EPYC), summing to 51 s.", "Its runs, timed or not, include those on the perfect crystal, and the semilocal search for the defect's structures."]}}